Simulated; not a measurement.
{"defect": "a vacancy of O", "passivant": "Cl", "place": "1.6 Å into the amorphous SiO₂ from interface 1, amorphous InGaZnO₄ under amorphous SiO₂", "stack": "amorphous SiO₂ on amorphous InGaZnO₄", "series": ["the passivants of one O vacancy (at O105, a vacancy of O) in a stack of amorphous SiO₂ on amorphous InGaZnO₄, by the passivant", "Cl at the O vacancy of amorphous SiO₂ in a stack of amorphous SiO₂ on amorphous InGaZnO₄, by its depth at interface 1, amorphous InGaZnO₄ under amorphous SiO₂"], "model": "The clean cell has 245 atoms and is 11.0 × 11.0 Å in the plane. It repeats 14 Å of amorphous InGaZnO₄ and 12 Å of amorphous SiO₂, with no vacuum. The periodic stack has 14 Å of amorphous InGaZnO₄ and 12 Å of amorphous SiO₂, with two abrupt interfaces and no hydrogen. Both glasses were melted and quenched together, with walls to keep their cations from mixing, on the learned potential NEP89, and then annealed on the learned potential PET-MAD, while a restraint kept the layers from polarising along the normal. This one was chosen from 8 that r²SCAN relaxed, by their energies, gaps, built-in fields and odd coordinations. r²SCAN aged it by keeping whichever of 644 local disturbances lowered it, and relaxed its atoms and its period at a fixed area. The disorder of so small a cell leaves a built-in field of about 0.6 V/nm in the amorphous SiO₂, in r²SCAN. It is one model of many possible local structures.", "method": "Plane-wave PAW DFT in our DFT code, with waves that fade out about a cutoff of 510 eV and end at 561, the one k-point (¼, ¼, ¼) and 0.01 eV of Gaussian smearing. The meta-GGA r²SCAN and the screened hybrid HSE06 each relaxed all the atoms, at a fixed lattice. The learned potential PET-MAD, which knows no charge, relaxed 56 starts of the bare defect and 48 with the passivant, and proposed their forms. Rough neutral single points, and then the relaxed states' orbitals, suggested which charges could be stable with the Fermi level between about -0.5 and 4.2 eV on HSE06's scale below. No charge past ±4 was tried, nor past ±2 in a cell that differs from the clean one only by an O atom or an added H. r²SCAN relaxed the likeliest forms, and any that were built by rule, with the charge +2, +1 or 0 when bare and +1 or 0 with the passivant. In each charge that the bare defect or the passivated one held, it also relaxed any new form among the lowest two that another learned potential found from those forms and 32 or more distortions. For the bare and the passivated defect that search had two rounds, whose starts and forms are counted together, repeats included. The second had more and other distortions, and handed up to twice as many forms to r²SCAN. HSE06 relaxed the lowest of them, and further starts. Each charge's lowest state was then solved again with a free spin and a search for lower electronic states. A charge counts only if it stays at the defect, and its periodic images are removed by this study's own solution of Komsa and Pasquarello's model for layered dielectrics. The single points are only of the charges that HSE06 holds. So small a cell can't show a shallow level. A layer's band edges are calculated apart, in the same functional on a k-mesh, and lined up by the potential at its inner atoms. They are the bulk material's, and lack a thin layer's confinement, though a monolayer's are those of the lone sheet. A crystal's have r²SCAN's shift from spin–orbit coupling, which nothing else has, and a glass's lie in the tails of its bands. No energy has vibrations or temperature.", "known_errors": "Against 10 measured activation energies of H₂'s reaction with dangling bonds and of the H's loss, with zero-point terms, HSE06 was 0.35 eV off on average (16% of their size). That missed our marks, but beat predicting no change between like cases. The others' mean misses were: HISS 0.36 eV (17%), r²SCAN 0.39 eV (18%). At the Si and Ge of a channel, its barriers counted from H₂ in the gas were on average 0.33 eV too low (21%), and its energies to free an H atom 0.48 eV too high (18%). Some of the measured barriers count from H₂ dissolved in the oxide, which could move that first error by 0.1 eV (6%) either way. Those are all in Si, SiGe, SiC or SiO₂, and no other material's, passivant's or step's energy was checked. r²SCAN's anharmonic X–H stretches were on average 2.6% from 12 measured ones, some of them on free surfaces. That failed our check, as it did no better between like cases than predicting no change. Against 10 measured levels of dangling bonds at Si and SiC under SiO₂, HSE06 was 0.58 eV off on average (28% of the gap). That failed our check, as it did no better between like cases than predicting no change. On Si its +1/0 levels were on average 0.31 eV too low (28%), and its 0/−1 levels 0.13 eV too high (12%). On SiC those of a C adatom over a second-layer C, which may not be the measured centre, were 2.01 eV too high (62%). Against 46 measured levels of main-group defects in bulk crystals, placed in the middle of such stacks' channels, HSE06 gave a value for 43, and was 0.13 eV off on average (7% of the gap). That missed our marks, but beat predicting no change between like cases. Against 24 measured levels of transition metals placed likewise, HSE06 was 0.18 eV off on average (13% of the gap). That passed our check. Against 9 measured levels in insulators, which are less surely assigned, HSE06 gave a value for 7, and was 0.54 eV off on average (8% of the insulator's calculated gap), mostly too low. That missed our marks, but beat predicting no change between like cases. Against 36 measured valence offsets at insulators, HSE06 was 0.73 eV off on average (36% of their size), mostly too low. That missed our marks, but beat predicting no change between like cases. HSE06's isotropic hyperfine couplings were a median of 22% from 9 measured ones. That missed our marks, but beat predicting no change between like cases. This stack's HSE06 barrier for holes from amorphous InGaZnO₄ into amorphous SiO₂, as a mean over its interfaces, is 0.81 eV (51%) under one laboratory's measurement. A 4×4 k-mesh moved r²SCAN's formation energies of seven defects by up to 0.03 eV (about 1%) in a stack on Si that is 12 Å wide, and a Si vacancy's by 0.18 eV (about 5%) in one of 11 Å. The search for forms had one round unless the method says two, and it can miss a lower one, above all in a glass. After one round, a harder search put some charge over 0.1 eV lower in r²SCAN in 18 of 70 random defects, by 0.55 eV on average (19% of those formation energies) and up to 1.3. After two, a third round did so in 8 of 50 others, by 0.47 eV on average (23% of those formation energies) and up to 1.0. A state with fewer than two unpaired electrons had our DFT code's light search for lower electronic states, and its standard one lowered none of 180 such states. In 139 defects, VASP's r²SCAN levels on the same structures differed by 0.02 eV on average (0.8% of the first layer's HSE06 gap). In 73 cases drawn at random, a wider search from another seed found a passivated form over 0.1 eV lower in r²SCAN for 21, by up to 3.44 eV (74% of its binding energy). In 69 cases, VASP's r²SCAN binding energy on the same structures differed by 0.03 eV on average (0.5%).", "notes": ["Bare: In r²SCAN charge +1 lies 1.33 eV lower, by its relaxation alone, once the defect has moved to a site nearby, which isn't counted here.", "Bare: The defect may have further levels in its own layer's wider gap, since a charge whose orbital lies in the bands of amorphous InGaZnO₄ can't be kept on it here.", "Bare: At a level outside the gap of amorphous InGaZnO₄, one of the two charges would in time give its carrier to those bands. It stays at the defect here, since this thin cell's gap is wider or its own atoms hold it.", "With the passivant: In HSE06's charge +1 the stack has rebonded well beyond the defect, and an atom over 5 Å away has moved by over 1 Å. Its energy and levels include that rearrangement.", "With the passivant: Other charges were tried only in r²SCAN, which gave none that HSE06 took up. This cell can't show a shallow level.", "With the passivant: The defect may have further levels in its own layer's wider gap, since a charge whose orbital lies in the bands of amorphous InGaZnO₄ can't be kept on it here."], "conventions": "Edges, levels and orbitals count from each functional's own valence edge of amorphous InGaZnO₄, where that layer comes nearest to the bare defect. A built-in field makes that edge vary with depth, which moves any energy that changes the charge. A binding energy is what it takes to remove the passivant, and a reaction energy is negative where passivation gives energy off. An energy at an edge or at mid-gap has the Fermi level there in amorphous InGaZnO₄, and each defect in its lowest held charge. Atoms keep their numbers in the clean stack, added ones follow those, and z runs across the layers. Each near atom is at its periodic image nearest the defect, so a bond may cross the cell's edge. An IAO charge is an atom's charge in our DFT code's intrinsic atomic orbitals.", "band_edges_eV": {"HSE06": {"amorphous InGaZnO₄": {"valence": 0.0, "conduction": 2.62}, "amorphous SiO₂": {"valence": -0.48, "conduction": 6.99}}, "HISS": {"amorphous InGaZnO₄": {"valence": 0.0, "conduction": 3.55}, "amorphous SiO₂": {"valence": -0.62, "conduction": 7.92}}, "TASK": {"amorphous InGaZnO₄": {"valence": 0.0, "conduction": 2.47}, "amorphous SiO₂": {"valence": -0.69, "conduction": 7.81}}, "r²SCAN": {"amorphous InGaZnO₄": {"valence": 0.0, "conduction": 1.51}, "amorphous SiO₂": {"valence": -0.5, "conduction": 5.86}}}, "binding_energy_eV": {"against a free Cl atom": {"with both in charge +1": {"HSE06": 5.88, "HISS": 6.18, "r²SCAN": 5.99}, "at the valence edge": {"HSE06": 0.87, "HISS": 0.43, "r²SCAN": 2.09}, "at mid-gap": {"HSE06": 2.18, "HISS": 2.21, "r²SCAN": 2.85}, "at the conduction edge": {"HSE06": 3.49, "HISS": 3.98, "r²SCAN": 3.6}}}, "reaction_energy_at_mid-gap_eV": {"exchanging atoms with Cl₂ molecules": {"HSE06": -0.87, "HISS": -1.0, "r²SCAN": -1.55}, "from HCl, giving off 1/2 H₂": {"HSE06": 0.11, "HISS": 0.02, "r²SCAN": -0.59}}, "effect on the gap of amorphous InGaZnO₄": {"bare, it has the charge +2 across the gap, as a fixed charge or an ionised donor; with the passivant, it has the charge +1 across the gap, as a fixed charge or an ionised donor": ["HSE06", "HISS", "r²SCAN"]}, "lowest_held_charges_as_the_Fermi_level_rises_through_that_gap": {"bare": {"HSE06": ["+2"], "HISS": ["+2"], "TASK": ["+2", "0"], "r²SCAN": ["+2"]}, "passivated": {"HSE06": ["+1"], "HISS": ["+1"], "r²SCAN": ["+1"]}}, "charge_transition_levels_eV": {"bare": {"+2/+1, which are never the lowest together in HSE06": {"HSE06": 5.02, "HISS": 5.76, "TASK": 3.67, "r²SCAN": 3.9}, "+2/0": {"HSE06": 3.17, "HISS": 3.79, "TASK": 2.11, "r²SCAN": 2.22}, "+1/0, which are never the lowest together in HSE06": {"HSE06": 1.32, "HISS": 1.82, "TASK": 0.55, "r²SCAN": 0.54}}, "passivated": "No deep level was found."}, "agreement_of_the_functionals": {"spread_of_the_binding_energy_at_mid-gap": "0.67 eV, or 31% of HSE06's binding energy", "all_give_the_reaction_with_the_elements_one_sign": true, "all_give_one_effect_on_the_gap": true}, "bare_at_mid-gap_in_HSE06": [{"charge": "+2", "net_spin_moment_mu_B": 0, "atoms": [{"atom": "Si174", "bonds_angstrom": {"O116": 1.56, "O243": 1.568, "O244": 1.67, "O207": 1.736}, "bond_angles_degrees": [87.2, 101.4, 111.1, 115.1, 118.9, 120.4], "iao_charge": 1.78, "iao_charge_in_the_clean_stack": 1.8}, {"atom": "Si149", "bonds_angstrom": {"O194": 1.606, "O200": 1.613, "O107": 1.628, "O176": 1.65}, "bond_angles_degrees": [99.2, 105.1, 109.3, 110.6, 115.1, 116.1], "iao_charge": 1.75, "iao_charge_in_the_clean_stack": 1.76}, {"atom": "Zn56", "bonds_angstrom": {"O63": 1.975, "O67": 2.017, "O130": 2.095, "O107": 2.168, "O194": 2.193}, "iao_charge": 1.55, "iao_charge_in_the_clean_stack": 1.55}, {"atom": "Ga11", "bonds_angstrom": {"O61": 1.808, "O178": 1.845, "O65": 1.864, "O205": 1.873}, "bond_angles_degrees": [86.4, 97.6, 101.2, 116.2, 117.9, 129.6], "iao_charge": 1.08, "iao_charge_in_the_clean_stack": 1.05}, {"atom": "O176", "bonds_angstrom": {"Si149": 1.65, "Si147": 1.657}, "bond_angles_degrees": [144.0], "iao_charge": -0.91, "iao_charge_in_the_clean_stack": -0.86}, {"atom": "In25", "bonds_angstrom": {"O83": 2.045, "O188": 2.059, "O203": 2.108, "O202": 2.122, "O123": 2.148}, "iao_charge": 1.19, "iao_charge_in_the_clean_stack": 1.19}, {"atom": "O184", "bonds_angstrom": {"Si151": 1.6, "Zn52": 1.988, "In30": 2.306}, "bond_angles_degrees": [99.2, 117.4, 137.6], "iao_charge": -0.98, "iao_charge_in_the_clean_stack": -1.01}, {"atom": "In30", "bonds_angstrom": {"O127": 2.028, "O107": 2.04, "O123": 2.129, "O184": 2.306, "O244": 2.332}, "iao_charge": 1.33, "iao_charge_in_the_clean_stack": 1.3}], "distances_across_the_defect_angstrom": {"Si149–Zn56": 2.85, "Si174–Zn56": 3.97, "Si174–Si149": 4.84}, "new_bonds_angstrom": {"Ga9–O231": 2.12, "In30–O184": 2.31, "In30–O244": 2.33, "Zn49–O61": 2.09, "Zn49–O202": 2.13, "Zn53–O123": 2.06, "Zn54–O108": 2.17, "Zn56–O107": 2.17, "Si149–O176": 1.65, "Si174–O207": 1.74}, "broken_bonds_angstrom": {"Ga11–O176": 3.26, "In25–O184": 2.7, "In30–O176": 3.27, "Zn49–O100": 3.2, "Zn49–O178": 2.78, "Zn53–O207": 2.33, "Zn54–O61": 3.5}, "largest_move_of_a_host_atom_angstrom": {"within 5 Å": 1.6, "beyond": 0.99}, "included_correction_for_periodic_images_eV": 0.31}], "passivated_in_HSE06": [{"charge": "+1", "net_spin_moment_mu_B": 0, "atoms": [{"atom": "Cl246", "bonds_angstrom": {"Si174": 2.044}, "iao_charge": -0.27}, {"atom": "Ga11", "bonds_angstrom": {"O61": 1.808, "O178": 1.842, "O65": 1.868, "O205": 1.881}, "bond_angles_degrees": [86.7, 96.6, 102.7, 113.8, 117.2, 131.0], "iao_charge": 1.08, "iao_charge_in_the_clean_stack": 1.05}, {"atom": "O176", "bonds_angstrom": {"Si149": 1.641, "Si147": 1.652}, "bond_angles_degrees": [142.4], "iao_charge": -0.91, "iao_charge_in_the_clean_stack": -0.86}, {"atom": "In25", "bonds_angstrom": {"O83": 2.039, "O188": 2.064, "O203": 2.12, "O123": 2.122, "O202": 2.149}, "iao_charge": 1.18, "iao_charge_in_the_clean_stack": 1.19}, {"atom": "O184", "bonds_angstrom": {"Si151": 1.638, "Zn52": 1.97, "In30": 2.198}, "bond_angles_degrees": [101.8, 119.8, 134.4], "iao_charge": -0.99, "iao_charge_in_the_clean_stack": -1.01}, {"atom": "In30", "bonds_angstrom": {"O107": 2.011, "O127": 2.035, "O123": 2.17, "O184": 2.198, "O244": 2.345, "O202": 2.462}, "iao_charge": 1.32, "iao_charge_in_the_clean_stack": 1.3}, {"atom": "Zn49", "bonds_angstrom": {"O203": 1.928, "O226": 2.022, "O61": 2.071, "O202": 2.096}, "bond_angles_degrees": [83.0, 92.2, 101.5, 103.0, 126.8, 135.8], "iao_charge": 1.53, "iao_charge_in_the_clean_stack": 1.52}, {"atom": "O100", "bonds_angstrom": {"Ga20": 1.823, "Ga2": 1.98, "Ga13": 2.042}, "bond_angles_degrees": [93.3, 108.6, 144.2], "iao_charge": -0.82, "iao_charge_in_the_clean_stack": -0.9}], "new_bonds_angstrom": {"Ga9–O231": 2.17, "In30–O184": 2.2, "In30–O244": 2.35, "Zn49–O61": 2.07, "Zn49–O202": 2.1, "Zn53–O123": 2.05, "Zn54–O108": 2.18, "Si149–O176": 1.64, "Si174–Cl246": 2.04}, "broken_bonds_angstrom": {"Ga11–O176": 3.14, "In25–O184": 2.69, "In30–O176": 3.43, "Zn49–O100": 3.23, "Zn49–O178": 2.83, "Zn54–O61": 3.46}, "largest_move_of_a_host_atom_angstrom": {"within 5 Å": 1.55, "beyond": 1.01}, "included_correction_for_periodic_images_eV": 0.06, "near_atoms_angstrom": {"Cl246": [0.0, 0.0, 0.0], "Si174": [0.91, -1.58, -0.93], "Zn56": [-0.71, 0.83, -2.63], "O116": [2.22, -1.88, -0.07], "O107": [-1.88, -1.09, -2.03], "O243": [1.23, -1.34, -2.46], "O244": [-0.02, -2.96, -0.8], "O200": [-3.14, -0.42, 0.23], "O63": [1.2, 1.44, -2.59], "O97": [2.56, -0.24, 1.95], "O194": [-2.6, 1.25, -1.7], "Si149": [-3.09, -0.25, -1.38], "O177": [1.35, 3.06, -0.59], "Si161": [2.53, -1.8, 1.5], "O197": [1.38, -2.57, 2.31], "Si165": [1.78, 2.88, -2.16], "O179": [-1.1, 3.9, 0.09], "In30": [-1.95, -3.1, -2.13], "Si151": [0.6, -4.44, -1.28], "O123": [-0.71, -2.7, -3.87], "Zn52": [-1.03, 4.19, -2.52], "O176": [-4.42, -0.73, -2.21], "O184": [-0.69, -4.9, -2.2], "Si147": [5.01, -1.21, -2.0], "O127": [-3.5, -4.27, -1.53], "O61": [-2.81, -1.3, -5.27], "O65": [-4.23, 1.58, -4.32], "O202": [-3.04, -4.26, -4.01], "Ga11": [-4.11, -0.04, -5.25], "In25": [-1.07, -4.55, -4.84], "O83": [0.96, -4.61, -4.99], "O188": [-1.22, 4.55, -5.65], "Zn49": [-3.74, -3.12, -5.62], "O178": [5.35, -1.03, -5.41], "O203": [-2.17, -3.83, -6.5], "O205": [-4.51, 0.66, -6.95], "O226": [5.36, -3.76, -5.84], "Ga20": [4.56, -3.82, -7.6], "O100": [-5.1, -3.02, -8.55], "Ga13": [-3.35, -3.35, -9.54], "Ga2": [5.09, -2.02, -10.05]}}], "higher_forms_with_the_passivant": {"charge +1": {"r²SCAN": [{"eV_higher": 0.97, "net_spin_moment_mu_B": 0, "new_bonds_angstrom": {"Si149–Cl246": 2.23, "Si174–Cl246": 2.19}}]}}, "charges_tried_and_not_held_with_the_passivant": {"r²SCAN": {"0": "an electron lay in the stack's own empty states, wholly or in part"}}, "run_times": ["r²SCAN relaxation in our DFT code, 27 runs (244 to 245 atoms): 102 to 646 s each on 16 vCPUs (AMD EPYC, Intel Xeon).", "search of the defect's forms with the learned potential PET-MAD, 4 runs (244 to 245 atoms): 258 to 420 s each on 16 vCPUs (AMD EPYC, Intel Xeon).", "r²SCAN single point with a search for lower states in our DFT code, 7 runs (244 to 245 atoms): 126 to 415 s each on 16 vCPUs (AMD EPYC, Intel Xeon).", "r²SCAN rough single points on the proposed forms in our DFT code, 10 runs (244 to 245 atoms): 44 to 280 s each on 16 vCPUs (AMD EPYC, AMD EPYC 9755, Intel Xeon).", "relaxations with a learned potential, and not DFT, 8 runs (244 to 245 atoms): 4 to 16 s each on one shared H100.", "HSE06 relaxation in our DFT code, 3 runs (244 to 245 atoms): 20 to 29 s each on one H200.", "HSE06 single point with a search for lower states in our DFT code, 4 runs (244 to 245 atoms): 37 to 43 s each on one H200.", "HSE06 relaxation in our DFT code (244 atoms): 19 s on one H100.", "HISS single point with a search for lower states in our DFT code, 3 runs (244 to 245 atoms): 61 to 63 s each on one H200.", "HISS single point with a search for lower states in our DFT code (244 atoms): 62 s on one H100.", "TASK single point with a search for lower states in our DFT code, 4 runs (244 to 245 atoms): 119 to 280 s each on 16 vCPUs (AMD EPYC).", "HSE06 relaxation in our DFT code (245 atoms): 373 s on 16 vCPUs (AMD EPYC 9R45).", "HSE06 single point with a search for lower states in our DFT code (245 atoms): 847 s on 32 vCPUs (Intel Xeon).", "HISS single point with a search for lower states in our DFT code (245 atoms): 1,297 s on 32 vCPUs (AMD EPYC 9755)."]}